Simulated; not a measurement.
{"formula": "Zn2Ge3O8", "space_group": "C2/m", "property": "dielectric response", "method": {"name": "r²SCAN perturbation theory, at 0 K", "program": "dft", "known_error": "In our tests against measurements, in r²SCAN, electronic permittivities of main-group and closed-shell compounds were typically 4% too high (65 crystals), and static ones under 20 were 4% off (85, mostly measured at room temperature)."}, "notes": ["The indices and the reflectance, at normal incidence, hold well below the gap and above the vibrations, and the polarisability is by Clausius and Mossotti's relation. A single permittivity is a mean over directions, and the single index and the reflectance follow from the mean electronic permittivity. The principal indices are listed lowest first, and the birefringence is their spread.", "Tensors have x along a and y in the plane of a and b, and a Born tensor is that of the atom at its site's listed position, with a row for each direction of the field. An element's sites are numbered in the structure's order.", "The listed frequencies are harmonic, at Γ and transverse, with each degenerate set given once. Stability away from Γ wasn't calculated.", "The remaining notes are on the crystal's structure and ground state.", "The gap in r²SCAN is typically 20 to 30% too narrow, by our tests."], "caution": "The crystal's structure or ground state is in some doubt; see the notes after the results.", "structure": {"cell": {"a": 9.794, "b": 5.693, "c": 4.926, "beta": 101.47}, "sites": [["Zn", "4i", 0.2929, 0, 0.9027], ["Ge", "2a", 0, 0, 0], ["Ge", "4h", 0, 0.2578, 0.5], ["O", "4i", 0.0993, 0, 0.3664], ["O", "4i", 0.3944, 0, 0.6006], ["O", "8j", 0.1137, 0.2261, 0.8645]], "relaxed_in": "r²SCAN", "starting_structure": "a calculated one from the Alexandria database"}, "values": {"static_permittivity": 11.1, "electronic_permittivity": 3.73, "ionic_permittivity": 7.34, "refractive_index": 1.93, "principal_refractive_indices": [1.867, 1.957, 1.968], "birefringence": 0.1, "reflectance_below_the_gap": 0.101, "electronic_polarisability_Å3_per_formula_unit": 15.3, "static_permittivity_tensor": [[10.6, 0, 1.6], [0, 10.9, 0], [1.6, 0, 11.7]], "electronic_permittivity_tensor": [[3.5, 0, -0.07], [0, 3.87, 0], [-0.07, 0, 3.81]], "born_charges_e": [{"site": "Zn", "mean": 2.36, "tensor": [[2.7, 0, 0.07], [0, 2.3, 0], [0.16, 0, 2.07]]}, {"site": "Ge1", "mean": 3.69, "tensor": [[3.28, 0, -1.04], [0, 3.66, 0], [-0.56, 0, 4.13]]}, {"site": "Ge2", "mean": 3.77, "tensor": [[2.65, 0, 0.3], [0, 4.43, 0], [-0.11, 0, 4.22]]}, {"site": "O1", "mean": -1.98, "tensor": [[-1.44, 0, 0.06], [0, -2.16, 0], [0.2, 0, -2.34]]}, {"site": "O2", "mean": -1.93, "tensor": [[-1.81, 0, 0.45], [0, -2.28, 0], [0.54, 0, -1.71]]}, {"site": "O3", "mean": -2.03, "tensor": [[-1.87, -0.19, -0.18], [-0.25, -2.06, 0.09], [-0.25, 0.05, -2.15]]}], "infrared_active_frequencies_cm-1": [155, 165, 203, 222, 251, 343, 354, 386, 433, 433, 443, 486, 532, 562, 602, 648, 650, 699], "permittivity_that_each_adds": [0.2, 1.3, 0.17, 0.71, 0.14, 0.16, 0.91, 0.3, 0.24, 1.71, 0.65, 0.12, 0.42, 0.0, 0.07, 0.02, 0.17, 0.04], "other_optical_frequencies_cm-1": [131, 157, 193, 196, 266, 300, 301, 393, 398, 446, 447, 516, 548, 561, 640, 647, 698, 770], "highest_polar_longitudinal_frequency_cm-1": 761}, "ground_state": {"method": "r²SCAN", "program": "dft", "energy_above_hull_meV_per_atom": 34, "magnetic_order": "none"}, "notes_on_the_results": {"notes": ["Of the 7.34 that the ions add to the mean permittivity, 1.71 comes from the vibration at 433 cm⁻¹ (kinetic energy 72% O and 27% Ge), 1.30 from that at 165 cm⁻¹ (58% Zn, 27% Ge and 15% O) and 0.91 from that at 354 cm⁻¹ (75% O and 19% Ge). The lowest vibration that adds 0.1 or more is at 155 cm⁻¹ (64% Zn and 29% Ge), and adds 0.20. The polar vibrations' mean frequency, weighted by what each adds and taken over inverse squares, is 266 cm⁻¹.", "The lowest optical vibration's kinetic energy is 98% Zn, and the highest one's 98% O.", "The structure's symmetry forbids piezoelectricity.", "The remaining notes are on the crystal's structure and ground state.", "Another structure of this formula, one from the Materials Project in space group P4_332, lies 28 meV per atom below the crystal."]}, "run_times": {"this_property": ["r²SCAN DFPT Γ-point phonons, permittivity and Born charges with their ground state (13 atoms, 135 k-points, further k-points of its own for the field's response): 37 s on 16 vCPUs (AMD EPYC)."]}}